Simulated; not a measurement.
{"formula": "MnPtSb", "space_group": "F-43m", "property": "orbital make-up of the electronic states", "method": {"name": "r²SCAN, with Löwdin's projections of the states", "program": "our DFT code", "known_error": "In our tests on 61 crystals, our DFT code and VASP agreed within 0.05 eV on a centre and 1 point on a share nine times in ten, but another choice of orbitals often changes a share by 10 to 60% of itself, and typically moves a centre by 0.1 eV, or by 0.3 for an early metal's d and 0.7 for a metal's p."}, "notes": ["Our DFT code projects the states on free atoms' orbitals, made orthogonal by Löwdin's method, and our own script averages over energy, so counts and shares are approximate.", "A shell's centre is the mean energy of the middle 80% of its filled states, over all its element's atoms, and its marks are the means around their 10% and 90% points. Its count includes its share of the bonds, so a formally empty shell has one too.", "Energies are from the Fermi level, and states are counted down to −12 eV, or −17 for Sb 5s and Sb 5p. A shell may have gaps between its marks, so its centre is a mean and needn't be a level. Weight in a distant band can pull a mark far out, and the centre too.", "Densities of states are of both spins, and are converged to about 5%, except beside narrow peaks and in dips. Those at the Fermi level are averaged over about 0.1 eV, so beside a steep edge they take in its tail.", "The rest of the states lies in shells that aren't named, such as most elements' outer s, or in no orbital, as between the atoms. Most metals' empty p shells aren't projected on, so their neighbours' counts and shares take in part of that weight.", "These states are calculated without spin–orbit coupling, which would split Pt 5d and Sb 5p.", "The remaining notes are on the crystal's structure and ground state.", "r²SCAN can give a metal moments that are too large, or that the real one lacks, and can choose the wrong order.", "r²SCAN's large moments on Mn made several metals' volumes over 5% too large in our tests."], "caution": "The crystal's structure or ground state is in some doubt; see the notes after the results.", "values": {"filled_shells": {"Mn 3d": {"electrons_per_atom": 5.5, "centre_eV": -3.11, "lower_mark_eV": -4.8, "upper_mark_eV": -1.5}, "Pt 5d": {"electrons_per_atom": 9.1, "centre_eV": -3.97, "lower_mark_eV": -5.6, "upper_mark_eV": -1.9}, "Sb 5s": {"electrons_per_atom": 1.7, "centre_eV": -10.05, "lower_mark_eV": -11.3, "upper_mark_eV": -3.5}, "Sb 5p": {"electrons_per_atom": 3.7, "centre_eV": -3.93, "lower_mark_eV": -6.4, "upper_mark_eV": -0.8}}, "states_at_the_fermi_level_per_eV_per_atom": 0.3, "mean_states_per_eV_per_atom_in_ranges_from_the_fermi_level": {"−1.5 to 0 eV": 0.52, "−0.3 to 0 eV": 0.34, "0 to 0.3 eV": 0.28, "0 to 1.5 eV": 0.2}, "shares_at_the_fermi_level_percent": {"Sb 5p": 36, "Mn 3d": 23, "Pt 5d": 20, "Sb 5s": 5, "the rest": 16}, "states_at_the_fermi_level_per_eV_per_atom_of_its_element": {"Mn 3d": 0.21, "Pt 5d": 0.18, "Sb 5s": 0.044, "Sb 5p": 0.33}}, "structure": {"cell": {"a": 6.213}, "sites": [["Mn", "4a", 0, 0, 0], ["Pt", "4c", 0.25, 0.25, 0.25], ["Sb", "4b", 0.5, 0.5, 0.5]], "relaxed_in": "r²SCAN", "starting_structure": "a measured one from the Crystallography Open Database"}, "ground_state": {"method": "r²SCAN", "program": "our DFT code", "energy_above_hull_meV_per_atom": 0, "magnetic_order": "ferromagnetic"}, "notes_on_the_results": {"notes": ["Within 1.5 eV of the Fermi level the density of states, per eV and atom and averaged over about 0.1 eV, is highest (0.70) at the lower end of that range. Within 1.5 eV of the Fermi level it is lowest (0.13) at +1.20 eV.", "The remaining notes are on the crystal's structure and ground state.", "Learned potentials relaxed some other structures of this formula and put them higher, and DFT didn't calculate them, so one may still be lower."]}, "run_times": {"this_property": ["Our DFT code, r²SCAN single point with density of states (3 atoms, 10×10×10 k-mesh, 18×18×18 k-mesh for the density of states, spin-polarised): 23 s on 4 vCPUs (AMD EPYC)."]}}